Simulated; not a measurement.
{"material": "amorphous Si₅₄N₄₆ at 2.385 g/cm³", "family": "covalent amorphous films", "design": {"base": "Si", "second": "N", "second_percent": 46, "third": null, "third_percent": 0, "fourth": null, "fourth_percent": 0, "packing": 84}, "nominal_atomic_percent": {"N": 46.0, "Si": 54.0}, "method": "One cell of this glass, which learned potentials quenched from the melt and DFT then relaxed. One cell's values scatter about the glass's. Springs hindered gas molecules from forming while it was hot, and where there is Si they also hinder any O from bonding to C or H. The density is an input. So fast a quench leaves far more dangling bonds than a real film has, and the composition may really crystallise or unmix. VASP then calculated the cells in r²SCAN+rVV10 at one k-point, without spin. A cell counts as relaxed if no force is over 0.15 eV/Å. A learned potential proposes how the ions follow a strain or a field, and directions in which it slides are pinned. That can leave one cell's modulus a fifth too high. The moduli are Voigt's averages, an upper bound. Neighbours are counted within 0.4 Å of the sum of their covalent radii but not across four-membered rings, and their means are over the atoms other than hydrogen. The mean bond length averages each kind of bond's median, and leaves out bonds to hydrogen. The formation energy is from the elements' crystals and molecules, whose runs had their own cutoff and k-meshes, with no correction. The electrons' responses are plain r²SCAN's. The spectrum is of independent electrons on a finer mesh, with the empty bands raised by HSE06's shift. The index is at 633 nm, from ε∞ in a finite field, with that spectrum's dispersion. A defect's absorption can pull a cell's index below √ε∞.", "check_against_measurements": {"summary": "Against measurements on deposited films, at their measured densities, this method's mean error, and its root-mean-square error in a change, were: Young's modulus 15% high and 31% (9 cases, and 4 with no value); index 31% high and 76% (10 cases, and 7 with no value); dielectric constant κ 4% low and 23% (13 cases, and 1 with no value). Over amorphous materials of all sorts, they were 1% high and 2% for 50 bond lengths, and 1% high and 13% for 53 coordination numbers. The index did no better than predicting no change. No formation energy or thermal conductivity was compared.", "properties": {"Young's modulus": {"bar": "missed, with an error in a change of 31%, against a bar of 22% and 143% for predicting no change", "least_change_taken_as_resolved": "37%"}, "dielectric constant κ": {"bar": "missed, with an error in a change of 23%, against a bar of 15% and 40% for predicting no change", "least_change_taken_as_resolved": "27%"}, "mean bond length": {"bar": "missed, with an error in a change of 2.7% among films, against a bar of 2% and 22% for predicting no change", "least_change_taken_as_resolved": "4%"}, "mean coordination number": {"bar": "missed, with an error in a change of 13% (15% among films), against a bar of 10% and 69% for predicting no change", "least_change_taken_as_resolved": "17%"}}, "failed": {"refractive index": "an error in a change of 76%, against a bar of 3.5% and 18% for predicting no change"}}, "atoms_in_the_cell": {"N": 46, "Si": 54}, "density_g_per_cm3": 2.385, "youngs_modulus_gpa": 165.223, "mean_coordination": 3.44, "mean_bond_length_angstrom": 1.886, "formation_energy_ev_per_atom": -0.724, "pressure_gpa": -6.016, "static_dielectric_constant": 8.698, "refractive_index": 2.531, "bulk_modulus_gpa": 92.939, "shear_modulus_gpa": 68.631, "electronic_dielectric_constant": 5.467, "hse06_gap_between_levels_at_gamma_ev": 1.067, "failures": [], "structure_from_the_learned_potential": {"cubic_cell_side_angstrom": 11.459, "positions_angstrom": {"N": [[0.396, 0.423, 9.329], [5.967, 9.512, 8.311], [2.552, 6.619, 11.351], [3.108, 1.326, 8.981], [4.97, 8.13, 10.952], [7.689, 2.786, 6.698], [7.891, 7.333, 7.132], [6.834, 1.526, 4.225], [8.851, 2.01, 8.987], [9.573, 9.66, 6.445], [2.638, 3.973, 10.218], [4.569, 2.167, 11.216], [5.924, 4.246, 4.911], [8.63, 1.632, 2.174], [9.635, 5.054, 8.286], [10.542, 7.654, 7.562], [0.972, 3.331, 4.896], [3.936, 4.666, 1.238], [9.581, 2.682, 4.458], [6.009, 2.845, 2.05], [1.649, 1.13, 6.608], [1.213, 4.352, 1.171], [0.847, 5.891, 9.023], [11.403, 3.214, 9.61], [4.448, 0.259, 6.775], [6.03, 1.38, 8.78], [10.816, 4.94, 3.426], [7.345, 1.28, 11.221], [5.205, 10.881, 10.767], [10.271, 1.382, 11.438], [10.605, 2.832, 6.968], [1.99, 5.648, 3.446], [7.447, 0.028, 6.918], [8.949, 5.019, 5.749], [0.239, 5.727, 6.002], [0.024, 2.211, 2.41], [3.081, 2.274, 2.263], [1.855, 3.719, 7.593], [4.681, 3.064, 7.133], [6.158, 0.067, 1.9], [4.109, 7.302, 2.338], [9.731, 7.413, 4.749], [9.162, 11.447, 4.414], [1.627, 1.811, 11.455], [6.584, 5.05, 7.611], [3.215, 5.057, 5.717]], "Si": [[3.66, 7.864, 0.709], [1.303, 4.216, 9.152], [11.079, 3.217, 3.782], [0.221, 1.723, 10.471], [6.578, 7.883, 8.189], [2.648, 9.573, 4.974], [8.508, 1.488, 3.884], [7.075, 1.496, 1.463], [6.222, 3.742, 6.568], [8.22, 5.597, 7.292], [3.638, 5.643, 2.696], [3.774, 1.66, 3.803], [10.288, 5.769, 4.911], [6.263, 9.613, 4.78], [10.215, 8.43, 3.412], [1.869, 9.435, 1.106], [9.221, 3.314, 5.988], [5.786, 1.055, 10.462], [6.062, 6.841, 10.296], [1.607, 5.014, 5.057], [8.355, 10.607, 5.703], [5.739, 0.191, 3.637], [1.608, 7.215, 9.962], [9.304, 7.989, 6.376], [3.011, 0.415, 5.642], [10.901, 9.368, 7.606], [4.609, 5.441, 4.706], [4.512, 7.926, 4.037], [2.58, 4.942, 0.203], [3.476, 4.331, 7.246], [0.647, 5.508, 2.361], [0.868, 2.697, 6.505], [1.762, 0.37, 8.205], [1.503, 2.623, 1.547], [4.46, 2.993, 1.315], [10.223, 1.211, 1.686], [3.128, 8.291, 8.591], [1.024, 9.765, 3.29], [5.863, 10.608, 6.894], [5.125, 10.427, 1.025], [3.018, 2.245, 10.448], [0.051, 7.704, 1.66], [11.133, 6.063, 7.724], [5.773, 2.843, 3.832], [4.847, 9.458, 9.745], [1.784, 9.615, 7.251], [10.042, 3.306, 8.545], [0.174, 8.869, 11.026], [5.084, 5.873, 8.349], [4.517, 1.543, 7.921], [10.575, 10.622, 9.59], [7.567, 1.497, 7.867], [8.903, 1.016, 10.416], [10.213, 10.72, 3.199]]}}, "structure_relaxed_by_dft": {"cubic_cell_side_angstrom": 11.459, "positions_angstrom": {"N": [[0.395, 0.413, 9.327], [6.004, 9.507, 8.349], [2.556, 6.601, 11.31], [3.122, 1.31, 8.983], [4.942, 8.145, 10.952], [7.682, 2.818, 6.725], [7.918, 7.365, 7.165], [6.819, 1.561, 4.248], [8.863, 2.006, 8.981], [9.6, 9.66, 6.394], [2.644, 3.956, 10.205], [4.569, 2.17, 11.217], [5.899, 4.272, 4.91], [8.631, 1.68, 2.181], [9.626, 5.05, 8.284], [10.551, 7.648, 7.505], [0.979, 3.319, 4.899], [3.918, 4.663, 1.237], [9.586, 2.681, 4.482], [6.013, 2.878, 2.043], [1.683, 1.125, 6.615], [1.22, 4.315, 1.147], [0.853, 5.888, 8.996], [11.414, 3.211, 9.612], [4.47, 0.256, 6.795], [6.041, 1.382, 8.793], [10.802, 4.906, 3.422], [7.355, 1.298, 11.221], [5.232, 10.883, 10.785], [10.267, 1.409, 11.436], [10.614, 2.842, 6.982], [1.955, 5.615, 3.41], [7.45, 0.03, 6.912], [8.943, 5.028, 5.761], [0.23, 5.714, 5.978], [0.03, 2.206, 2.411], [3.093, 2.256, 2.256], [1.855, 3.706, 7.591], [4.688, 3.062, 7.131], [6.184, 0.117, 1.909], [4.096, 7.303, 2.337], [9.716, 7.396, 4.707], [9.138, 0.002, 4.388], [1.636, 1.792, 11.451], [6.533, 5.124, 7.561], [3.211, 5.05, 5.714]], "Si": [[3.581, 7.878, 0.713], [1.305, 4.215, 9.148], [11.086, 3.2, 3.787], [0.222, 1.718, 10.474], [6.777, 7.964, 8.347], [2.672, 9.614, 5.022], [8.498, 1.51, 3.888], [7.093, 1.55, 1.46], [6.212, 3.76, 6.56], [8.225, 5.605, 7.294], [3.609, 5.635, 2.695], [3.789, 1.681, 3.791], [10.272, 5.763, 4.879], [6.258, 9.644, 4.792], [10.446, 8.425, 3.449], [1.652, 9.238, 1.221], [9.226, 3.319, 6.005], [5.79, 1.068, 10.476], [6.062, 6.846, 10.378], [1.596, 5.008, 5.035], [8.378, 10.619, 5.687], [5.748, 0.213, 3.642], [1.604, 7.237, 9.936], [9.318, 7.992, 6.308], [3.051, 0.419, 5.649], [10.906, 9.361, 7.583], [4.593, 5.463, 4.705], [4.505, 7.96, 4.018], [2.571, 4.934, 0.184], [3.466, 4.319, 7.249], [0.6, 5.48, 2.305], [0.874, 2.679, 6.504], [1.777, 0.341, 8.212], [1.505, 2.603, 1.546], [4.465, 3.005, 1.309], [10.221, 1.201, 1.69], [3.169, 8.232, 8.532], [0.942, 9.74, 3.5], [5.868, 10.606, 6.907], [5.19, 10.439, 1.052], [3.016, 2.23, 10.446], [11.345, 7.556, 1.478], [11.147, 6.066, 7.691], [5.767, 2.884, 3.821], [4.798, 9.488, 9.76], [1.806, 9.603, 7.268], [10.044, 3.308, 8.565], [0.07, 8.809, 10.973], [5.062, 5.894, 8.387], [4.531, 1.546, 7.932], [10.568, 10.604, 9.558], [7.567, 1.504, 7.871], [8.909, 1.007, 10.413], [10.266, 10.752, 3.215]]}}, "run_times": ["melt and quenches on learned NEPs in LAMMPS, and an anneal on PET-MAD-S 1.6, 6 runs (100 atoms): 4,054 to 4,363 s each on 4 vCPUs (AMD EPYC).", "r²SCAN+rVV10 relaxation in VASP, 6 runs (100 atoms): 548 to 726 s each on 16 vCPUs (AMD EPYC).", "r²SCAN response to a field in VASP, 4 runs (100 atoms): 944 to 2,014 s each on 16 vCPUs (AMD EPYC, Intel Xeon).", "r²SCAN response to a field in VASP (again, by damped steps, as the Born charges had missed their sum rule), 4 runs (100 atoms): 3,948 to 5,540 s each on 16 vCPUs (AMD EPYC).", "r²SCAN+rVV10 force constants in VASP, 4 runs (100 atoms): 795 to 1,900 s each on 16 vCPUs (AMD EPYC).", "r²SCAN+rVV10 elastic constants in VASP, 6 runs (100 atoms): 796 to 1,390 s each on 16 vCPUs (AMD EPYC).", "HSE06 levels in VASP, 4 runs (100 atoms): 101 to 151 s each on 16 vCPUs (AMD EPYC).", "r²SCAN optical spectrum in VASP, 4 runs (100 atoms): 375 to 786 s each on 16 vCPUs (AMD EPYC)."]}